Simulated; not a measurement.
{"formula": "YZr3", "space_group": "P-6m2", "property": "magnetic ground state among collinear orders", "method": {"name": "r²SCAN", "program": "dft", "known_error": "On metals with no moment on V to Ni or in an f shell in our tests, it told rightly whether a magnet has a net moment or is an antiferromagnet in 4 of 7, gave moments to 7 of 18 that have no magnetic order, and made weak magnets' moments several times too large. Its competing phases and elements may have used any of our builds. Put on one zero, their energies agreed within 0.13 meV per atom in nine of ten, but about one magnetic run in fifty ended in another state."}, "notes": ["The moments are spins alone, and a site's is that within a sphere whose radius is about 0.4 of its atom's shortest bond.", "A label such as Zr1 counts that element's sites, in the structure's order."], "structure": {"cell": {"a": 3.331, "c": 10.581}, "sites": [["Y", "1a", 0, 0, 0], ["Zr", "1b", 0, 0, 0.5], ["Zr", "2h", "1/3", "2/3", 0.2638]], "relaxed_in": "r²SCAN", "starting_structure": "a calculated one from the Alexandria database"}, "values": {"magnetic_order": "antiferromagnetic", "kind_of_order_is_decided_in_this_method": false, "net_moment_μB_per_formula_unit": 0.0, "site_moments_μB": {"Y": [0.04, -0.04], "Zr1": [0.02, -0.02], "Zr2": [0.04, -0.04]}}, "ground_state": {"method": "r²SCAN", "program": "dft", "energy_above_hull_meV_per_atom": 87}, "notes_on_the_results": {"notes": ["Another structure of this formula, one from OQMD in space group Pmmn, lies 10 meV per atom below the crystal.", "The magnetic order is undecided, since the lowest states are too close to rank with confidence. One of them has a net moment of 0.3 μB per formula unit, and the values are for another. Spins are opposed in 2/3 of the Zr1–Zr2 pairs at 3.15 Å and in 2/3 of the Y–Y pairs at 3.33 Å. Each spin is spread over several atoms or lies between them. The spin density's absolute value adds up to 0.36 μB per formula unit, and the moments within atomic spheres, without their signs, to 0.13. The state that counts as parallel spins has a net moment of 0.30 μB per formula unit, though part of that state's own spin density is opposed, so that its absolute value adds up to 0.39. DFT often gives a metal weak moments that the real one lacks, so this one's may not be real.", "This is the lowest state found from nine collinear starts. With the full k-points, and relaxed only where that promised a gain, this state lies 0.1 meV per Y or Zr atom below parallel spins. Relaxing this order promised next to no gain, so its structure is the one to which the parallel start relaxed."]}}